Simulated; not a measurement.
{"series": "elimination from an adsorbed fragment, as the cover of the other sites changes (reaction: SiHCl* → Si* + HCl(g); crystal: Si; face: (001)-2×1; top layers: with its top layer of Ge; bridging the two atoms of one dimer (Ge and Ge))", "what_changes": "the cover of the other sites", "about": "These values are gathered from the members' own records, and the series may have further members that aren't given here. A pair of members is compared in the methods that have both. The methods disagree on it if two put it in opposite orders, each by more than any stated margin, and it's otherwise too close to tell if one is within that margin. Signs are counted likewise. A percentage is null where the mean size is within the margin. Agreement between methods doesn't show that they're right.", "quantities": [{"quantity": "the barrier from the lowest earlier minimum on the surface to the saddle, in eV", "methods_and_checks": [{"for": ["H"], "about": "Plane-wave PAW DFT on slabs in the DFT code, with no zero-point terms. A learned potential proposed the structures, r²SCAN+rVV10 converged them, and any other method is a single point on those. This sort of step hasn't been checked against measurements. Where 17 of our saddles' energies from the gas were set against experiments, mostly for small molecules on silicon and metals, r²SCAN+rVV10 was off by 0.38 eV on average (70% of their mean size), and too low in 16. On the same structures the error was 0.30 eV (55%) in rev-vdW-DF2, 0.28 eV (51%) in RPBE. RPBE has no dispersion term, so can put a state that dispersion binds, as it does a large adsorbed molecule, far too high. The methods' agreement is therefore also counted without it. A value “on a cluster” is a hybrid's on the slab, corrected to the named method on a cluster that is cut from it, and so isn't independent of that hybrid's."}, {"for": ["none"], "about": "Plane-wave PAW DFT on slabs in the DFT code, with no zero-point terms. A learned potential proposed the structures, r²SCAN+rVV10 converged them, and any other method is a single point on those. This sort of step hasn't been checked against measurements. Where 17 of our saddles' energies from the gas were set against experiments, mostly for small molecules on silicon and metals, r²SCAN+rVV10 was off by 0.38 eV on average (70% of their mean size), and too low in 16. On the same structures the error was 0.30 eV (55%) in rev-vdW-DF2, 0.28 eV (51%) in RPBE. RPBE has no dispersion term, so can put a state that dispersion binds, as it does a large adsorbed molecule, far too high. The methods' agreement is therefore also counted without it."}], "members": [{"member": "H", "r²SCAN+rVV10": 2.63, "CCSD(T) on a cluster": 2.79, "HSE06-D3(BJ)": 2.64, "rev-vdW-DF2": 2.38, "RPBE": 2.37, "ωB97M-V on a cluster": 2.78}, {"member": "none", "r²SCAN+rVV10": 2.22, "HSE06-D3(BJ)": 2.21, "rev-vdW-DF2": 2.05, "RPBE": 2.1}], "agreement": {"margin": 0.03, "all methods but CCSD(T) on a cluster and RPBE and ωB97M-V on a cluster": {"on_each_member's_sign": {"agree": 2, "disagree": 0}, "on_each_pair's_order": {"agree": 1, "disagree": 0}}, "all methods": {"on_each_member's_sign": {"agree": 2, "disagree": 0}, "on_each_pair's_order": {"agree": 1, "disagree": 0}}, "HSE06-D3(BJ) against r²SCAN+rVV10": {"on_each_member's_sign": {"agree": 2, "disagree": 0}, "on_each_pair's_order": {"agree": 1, "disagree": 0}, "mean_difference": 0.0, "mean_absolute_difference_as_percent_of_the_mean_size": 0.4, "mean_absolute_difference_in_changes_between_members_as_percent_of_their_mean_size": 4.9}, "rev-vdW-DF2 against r²SCAN+rVV10": {"on_each_member's_sign": {"agree": 2, "disagree": 0}, "on_each_pair's_order": {"agree": 1, "disagree": 0}, "mean_difference": -0.21, "mean_absolute_difference_as_percent_of_the_mean_size": 8.7, "mean_absolute_difference_in_changes_between_members_as_percent_of_their_mean_size": 19.5}, "RPBE against r²SCAN+rVV10": {"on_each_member's_sign": {"agree": 2, "disagree": 0}, "on_each_pair's_order": {"agree": 1, "disagree": 0}, "mean_difference": -0.19, "mean_absolute_difference_as_percent_of_the_mean_size": 7.8, "mean_absolute_difference_in_changes_between_members_as_percent_of_their_mean_size": 34.1}}}, {"quantity": "the largest rise on the whole way from the reactants to the products, any desorption included, in eV", "methods_and_checks": [{"for": ["H"], "about": "Plane-wave PAW DFT on slabs in the DFT code, with no zero-point terms. A learned potential proposed the structures, r²SCAN+rVV10 converged them, and any other method is a single point on those. This sort of step hasn't been checked against measurements. Where 17 of our saddles' energies from the gas were set against experiments, mostly for small molecules on silicon and metals, r²SCAN+rVV10 was off by 0.38 eV on average (70% of their mean size), and too low in 16. On the same structures the error was 0.30 eV (55%) in rev-vdW-DF2, 0.28 eV (51%) in RPBE. RPBE has no dispersion term, so can put a state that dispersion binds, as it does a large adsorbed molecule, far too high. The methods' agreement is therefore also counted without it. A value “on a cluster” is a hybrid's on the slab, corrected to the named method on a cluster that is cut from it, and so isn't independent of that hybrid's."}, {"for": ["none"], "about": "Plane-wave PAW DFT on slabs in the DFT code, with no zero-point terms. A learned potential proposed the structures, r²SCAN+rVV10 converged them, and any other method is a single point on those. This sort of step hasn't been checked against measurements. Where 17 of our saddles' energies from the gas were set against experiments, mostly for small molecules on silicon and metals, r²SCAN+rVV10 was off by 0.38 eV on average (70% of their mean size), and too low in 16. On the same structures the error was 0.30 eV (55%) in rev-vdW-DF2, 0.28 eV (51%) in RPBE. RPBE has no dispersion term, so can put a state that dispersion binds, as it does a large adsorbed molecule, far too high. The methods' agreement is therefore also counted without it."}], "members": [{"member": "H", "r²SCAN+rVV10": 2.63, "CCSD(T) on a cluster": 2.79, "HSE06-D3(BJ)": 2.64, "rev-vdW-DF2": 2.38, "RPBE": 2.37, "ωB97M-V on a cluster": 2.78}, {"member": "none", "r²SCAN+rVV10": 2.35, "HSE06-D3(BJ)": 2.27, "rev-vdW-DF2": 2.05, "RPBE": 2.1}], "agreement": {"margin": 0.03, "all methods but CCSD(T) on a cluster and RPBE and ωB97M-V on a cluster": {"on_each_member's_sign": {"agree": 2, "disagree": 0}, "on_each_pair's_order": {"agree": 1, "disagree": 0}}, "all methods": {"on_each_member's_sign": {"agree": 2, "disagree": 0}, "on_each_pair's_order": {"agree": 1, "disagree": 0}}, "HSE06-D3(BJ) against r²SCAN+rVV10": {"on_each_member's_sign": {"agree": 2, "disagree": 0}, "on_each_pair's_order": {"agree": 1, "disagree": 0}, "mean_difference": -0.035, "mean_absolute_difference_as_percent_of_the_mean_size": 1.8, "mean_absolute_difference_in_changes_between_members_as_percent_of_their_mean_size": 32.1}, "rev-vdW-DF2 against r²SCAN+rVV10": {"on_each_member's_sign": {"agree": 2, "disagree": 0}, "on_each_pair's_order": {"agree": 1, "disagree": 0}, "mean_difference": -0.275, "mean_absolute_difference_as_percent_of_the_mean_size": 11.0, "mean_absolute_difference_in_changes_between_members_as_percent_of_their_mean_size": 17.9}, "RPBE against r²SCAN+rVV10": {"on_each_member's_sign": {"agree": 2, "disagree": 0}, "on_each_pair's_order": {"agree": 1, "disagree": 0}, "mean_difference": -0.255, "mean_absolute_difference_as_percent_of_the_mean_size": 10.2, "mean_absolute_difference_in_changes_between_members_as_percent_of_their_mean_size": 3.6}}}, {"quantity": "the reaction energy, in eV", "methods_and_checks": [{"for": ["H"], "about": "Plane-wave PAW DFT on slabs in the DFT code, with no zero-point terms. A learned potential proposed the structures, r²SCAN+rVV10 converged them, and any other method is a single point on those. This sort of step hasn't been checked against measurements. Where 17 of our saddles' energies from the gas were set against experiments, mostly for small molecules on silicon and metals, r²SCAN+rVV10 was off by 0.38 eV on average (70% of their mean size), and too low in 16. On the same structures the error was 0.30 eV (55%) in rev-vdW-DF2, 0.28 eV (51%) in RPBE. RPBE has no dispersion term, so can put a state that dispersion binds, as it does a large adsorbed molecule, far too high. The methods' agreement is therefore also counted without it. A value “on a cluster” is a hybrid's on the slab, corrected to the named method on a cluster that is cut from it, and so isn't independent of that hybrid's."}, {"for": ["none"], "about": "Plane-wave PAW DFT on slabs in the DFT code, with no zero-point terms. A learned potential proposed the structures, r²SCAN+rVV10 converged them, and any other method is a single point on those. This sort of step hasn't been checked against measurements. Where 17 of our saddles' energies from the gas were set against experiments, mostly for small molecules on silicon and metals, r²SCAN+rVV10 was off by 0.38 eV on average (70% of their mean size), and too low in 16. On the same structures the error was 0.30 eV (55%) in rev-vdW-DF2, 0.28 eV (51%) in RPBE. RPBE has no dispersion term, so can put a state that dispersion binds, as it does a large adsorbed molecule, far too high. The methods' agreement is therefore also counted without it."}], "members": [{"member": "H", "r²SCAN+rVV10": 2.43, "CCSD(T) on a cluster": 2.23, "HSE06-D3(BJ)": 2.35, "rev-vdW-DF2": 2.07, "RPBE": 1.84, "ωB97M-V on a cluster": 2.28}, {"member": "none", "r²SCAN+rVV10": 2.35, "HSE06-D3(BJ)": 2.27, "rev-vdW-DF2": 1.99, "RPBE": 1.75}], "agreement": {"margin": 0.03, "all methods but CCSD(T) on a cluster and RPBE and ωB97M-V on a cluster": {"on_each_member's_sign": {"agree": 2, "disagree": 0}, "on_each_pair's_order": {"agree": 1, "disagree": 0}}, "all methods": {"on_each_member's_sign": {"agree": 2, "disagree": 0}, "on_each_pair's_order": {"agree": 1, "disagree": 0}}, "HSE06-D3(BJ) against r²SCAN+rVV10": {"on_each_member's_sign": {"agree": 2, "disagree": 0}, "on_each_pair's_order": {"agree": 1, "disagree": 0}, "mean_difference": -0.08, "mean_absolute_difference_as_percent_of_the_mean_size": 3.3, "mean_absolute_difference_in_changes_between_members_as_percent_of_their_mean_size": 0.0}, "rev-vdW-DF2 against r²SCAN+rVV10": {"on_each_member's_sign": {"agree": 2, "disagree": 0}, "on_each_pair's_order": {"agree": 1, "disagree": 0}, "mean_difference": -0.36, "mean_absolute_difference_as_percent_of_the_mean_size": 15.1, "mean_absolute_difference_in_changes_between_members_as_percent_of_their_mean_size": 0.0}, "RPBE against r²SCAN+rVV10": {"on_each_member's_sign": {"agree": 2, "disagree": 0}, "on_each_pair's_order": {"agree": 1, "disagree": 0}, "mean_difference": -0.595, "mean_absolute_difference_as_percent_of_the_mean_size": 24.9, "mean_absolute_difference_in_changes_between_members_as_percent_of_their_mean_size": 12.5}}}]}